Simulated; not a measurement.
{"formula": "RhTi3S6", "space_group": "R-3", "property": "orbital make-up of the electronic states", "method": {"name": "r²SCAN, with Löwdin's projections of the states", "program": "our DFT code", "known_error": "In our tests on 61 crystals, our DFT code and VASP agreed within 0.05 eV on a centre and 1 point on a share nine times in ten, but another choice of orbitals often changes a share by 10 to 60% of itself, and typically moves a centre by 0.1 eV, or by 0.3 for an early metal's d and 0.7 for a metal's p."}, "notes": ["Our DFT code projects the states on free atoms' orbitals, made orthogonal by Löwdin's method, and our own script averages over energy, so counts and shares are approximate.", "A shell's centre is the mean energy of the middle 80% of its filled states, over all its element's atoms, and its marks are the means around their 10% and 90% points. Its count includes its share of the bonds, so a formally empty shell has one too.", "Energies are from the Fermi level, and states are counted down to −12 eV, or −17 for Ti 3d and S 3p. A shell may have gaps between its marks, so its centre is a mean and needn't be a level. Weight in a distant band can pull a mark far out, and the centre too.", "Densities of states are of both spins, and are converged to about 5%, except beside narrow peaks and in dips. Those at the Fermi level are averaged over about 0.1 eV, so beside a steep edge they take in its tail.", "The rest of the states lies in shells that aren't named, such as most elements' outer s, or in no orbital, as between the atoms. Most metals' empty p shells aren't projected on, so their neighbours' counts and shares take in part of that weight."], "structure": {"cell": {"a": 5.896, "c": 17.199}, "sites": [["Rh", "3a", 0, 0, 0], ["Ti", "3b", 0, 0, 0.5], ["Ti", "6c", 0, 0, 0.171], ["S", "18f", -0.0012, 0.3364, 0.2504]], "relaxed_in": "r²SCAN", "starting_structure": "a calculated one from the Alexandria database"}, "values": {"filled_shells": {"Rh 4d": {"electrons_per_atom": 7.9, "centre_eV": -3.12, "lower_mark_eV": -5.8, "upper_mark_eV": -1.0}, "Ti 3d": {"electrons_per_atom": 2.8, "centre_eV": -3.25, "lower_mark_eV": null, "upper_mark_eV": -0.3}, "S 3p": {"electrons_per_atom": 4.5, "centre_eV": -4.14, "lower_mark_eV": -6.1, "upper_mark_eV": -2.0}}, "states_at_the_fermi_level_per_eV_per_atom": 0.52, "mean_states_per_eV_per_atom_in_ranges_from_the_fermi_level": {"−1.5 to 0 eV": 0.35, "−0.3 to 0 eV": 0.48, "0 to 0.3 eV": 0.38, "0 to 1.5 eV": 0.71}, "shares_at_the_fermi_level_percent": {"Ti 3d": 54, "Rh 4d": 20, "S 3p": 20, "the rest": 6}, "states_at_the_fermi_level_per_eV_per_atom_of_its_element": {"Rh 4d": 1.05, "Ti 3d": 0.94, "S 3p": 0.17}}, "ground_state": {"method": "r²SCAN", "program": "our DFT code", "energy_above_hull_meV_per_atom": 0, "magnetic_order": "none"}, "notes_on_the_results": {"notes": ["Part of Ti 3d lies far down, among the s bands, which pull its lower mark down to −8.3 eV, so that isn't given as a value.", "Within 1.5 eV of the Fermi level the density of states, per eV and atom and averaged over about 0.1 eV, is highest (1.67) at the upper end of that range. Unaveraged, it is under 0.002, as in a gap or a very light band, from about −0.98 to −0.73 eV."]}, "run_times": {"this_property": ["Our DFT code, r²SCAN single point with density of states (10 atoms, 7×7×7 k-mesh, 14×14×14 k-mesh for the density of states): 25 s on 16 vCPUs (AMD EPYC)."]}}